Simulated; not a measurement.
{"formula": "Pb2ZrTiO6", "space_group": "P4mm", "property": "band gap under pressure", "method": {"name": "r²SCAN, from cells of slightly less and more volume with the shape and atoms relaxed, at 0 K", "program": "dft", "known_error": "In our tests of r²SCAN on nine mostly stiff crystals without moments, the gap's dE/d ln V was on average 1.0 eV from the measured one and its dE/dP 7 meV per GPa, though a soft crystal's error per GPa can be many times that."}, "notes": ["The slopes leave out spin–orbit coupling, which can change them.", "The remaining notes are on the crystal's structure and ground state.", "The gap in r²SCAN is typically 20 to 30% too narrow, by our tests."], "caution": "Some of these results are doubtful; see the notes after them.", "structure": {"cell": {"a": 3.999, "c": 8.565}, "sites": [["Pb", "1a", 0, 0, 0], ["Pb", "1a", 0, 0, 0.4698], ["Zr", "1b", 0.5, 0.5, 0.711], ["Ti", "1b", 0.5, 0.5, 0.2056], ["O", "1b", 0.5, 0.5, 0.4109], ["O", "1b", 0.5, 0.5, 0.9393], ["O", "2c", 0.5, 0, 0.1733], ["O", "2c", 0.5, 0, 0.6519]], "relaxed_in": "r²SCAN", "starting_structure": "a calculated one from the Materials Project"}, "values": {"gap_slope_with_pressure_meV_per_GPa": -10.4, "gap_slope_with_log_volume_eV": 0.95, "least_direct_gap_slope_with_log_volume_eV": 6.38, "hydrostatic_bulk_modulus_GPa": 90.7}, "measured": ["Measured on PbZr0.5Ti0.5O3 (alloy): bulk modulus 76 GPa (ceramic, sample possibly porous)."], "ground_state": {"method": "r²SCAN", "program": "dft", "energy_above_hull_meV_per_atom": 37, "band_gap_eV": 2.09, "band_gap_with_spin_orbit_eV": 2.07, "magnetic_order": "none"}, "notes_on_the_results": {"notes": ["With 2% less and more volume (steps of 0.02 in ln V), and the shape and atoms relaxed, the pressure changes by +2.13 and −1.49 GPa, which is a bulk modulus of 90.7 GPa. Each 1% of volume changes a by 0.03% and c by 0.94%.", "The r²SCAN gap changes by −17 meV when squeezed and by +21 meV when stretched, so dE/d ln V is 0.95 eV and dE/dP is −10.4 meV per GPa.", "The least direct gap changes by −126 meV when squeezed and by +129 meV when stretched, so its dE/d ln V is 6.38 eV and its dE/dP is −70.3 meV per GPa.", "Its elastic constants didn't settle whether the structure is mechanically stable, and these results are for it with its symmetry kept.", "A slope of under 1 eV in the volume is within the method's error, so even its sign is unsure.", "The remaining notes are on the crystal's structure and ground state.", "Another structure of this formula, one from the Materials Project in space group P4mm too but with its atoms arranged differently, lies 16 meV per atom below the crystal."]}, "run_times": {"this_property": ["r²SCAN relaxation in a fixed cell, 5 runs (10 atoms, 294 k-points): from 26 s (3 steps) to 82 s (7 steps) on 4 vCPUs, summing to 4.9 min.", "r²SCAN relaxation in a fixed cell, 2 runs (10 atoms, 294 k-points): 12 s (3 steps) and 13 s (4 steps) on 16 vCPUs (AMD EPYC).", "r²SCAN single point with band energies, 3 runs (10 atoms, 64 k-points): from 9 s (bands at 26 k-points) to 16 s (bands at 25 k-points) on 4 vCPUs, summing to 41 s.", "Together these used 29 vCPU-minutes."]}}